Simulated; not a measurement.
{"formula": "ZnTiO3", "space_group": "R3c", "property": "point defect", "of": {"defect": "Nb on Ti's site"}, "method": {"name": "DD-RSH-CAM supercell at one k-point, with the atoms held where r²SCAN left them after a search in PBEsol, and corrected for its size", "program": "VASP 6.6.1, with our DFT code for the band gap and the permittivities, and pydefect 0.10.1 for the correction", "known_error": "Seventeen donors' levels were 0.19 eV from measured ones on average, but the six deeper than 0.1 eV were 0.4 off and the worst 1.7."}, "notes": ["Charges from +1 to −1 were calculated, in a supercell of 80 atoms whose images lie 10.2 Å apart. There, at one mean-value k-point, away from Γ, VASP relaxed eight defect structures with PBEsol, and then, with r²SCAN, the best at each charge that the defect held. A relaxation stops, often at its first step in the second functional, once it is predicted to gain under 4 meV more in the first or 8 meV in the second, and that gain is counted. One that runs out of steps may have up to 50 meV left. The size correction (after Kumagai and Oba) uses a static permittivity of 28 to 37 by axis.", "VASP then ran DD-RSH-CAM on three of the defect's structures and on the perfect cell, with the atoms held. Those are the states that were stable in r²SCAN or might become so, and the hybrid hasn't tested any other charge. The valence-band top is the perfect cell's highest level, moved by r²SCAN's step from its k-point to the true top, and the gap of 5.7 eV is DD-RSH-CAM's by our DFT code. DD-RSH-CAM's share of exact exchange falls from 100% at short range to 18% at long range, which is the inverse of the crystal's electronic permittivity, and is half way between at 0.3 Å. Where a band edge is made of d levels whose shell isn't full, DD-RSH-CAM's gap can be far too wide: by 1 to 3 eV in the monoxides from MnO to NiO (Liu et al., 2020, J. Phys.: Condens. Matter 32, 015502). In our tests it is 0.7 eV too wide in TiO₂, whose shell is empty, and in LiCoO₂, whose cobalt has no moment, it is 6.5 eV where HSE06 gives 4.2.", "Only the nearest neighbours are listed, so longer bonds may be left out.", "The remaining notes are on the crystal's structure and ground state.", "A real form can lie above another if it is made at high pressure or temperature. DFT can also misrank two forms, as r²SCAN puts rutile above anatase, and hcp Co above bcc.", "In a wide-gap oxide of Ti, V, Nb, Ta, Mo or W, the gap in r²SCAN is typically 0 to 15% below the measured edge of absorption, by our tests."], "caution": "Some of these results are doubtful; see the notes after them.", "values": {"host_band_gap_eV": 5.68, "stable_charges": null, "transition_levels": [{"charges": "+1/0", "above_valence_band_eV": null, "below_conduction_band_eV": null}]}, "structure": {"cell": {"a": 5.083, "c": 13.752}, "sites": [["Zn", "6a", 0, 0, 0], ["Ti", "6a", 0, 0, 0.2204], ["O", "18b", 0.0429, 0.3434, 0.2829]], "relaxed_in": "r²SCAN", "starting_structure": "a calculated one from the Materials Project"}, "ground_state": {"method": "r²SCAN", "program": "our DFT code", "energy_above_hull_meV_per_atom": 35, "magnetic_order": "none"}, "notes_on_the_results": {"notes": ["The study in r²SCAN has these doubts. An electron traps itself beside it by 0.58 eV, and in the perfect crystal by 0.46 eV, so the defect hardly binds it, and the energy and levels at a charge of 0 aren't counted. The hybrid ran only on its structures, so a level beside a charge of 0 isn't settled here either.", "As the Fermi level rises through the gap, the defect's charge seems to go from +1 to 0. (+1/0) isn't settled, and came out 4.09 eV above the valence-band top and 1.59 eV below the conduction-band bottom. No negative state was found to be stable in the gap (but no starting structure put a second electron into the first one's distortion).", "Counting from the valence-band top, the study from r²SCAN's energies, in HSE06's gap of 4.6 eV, has (+1/0) at 3.98 eV. That puts (+1/0) 0.59 eV below HSE06's conduction-band bottom. That study's energy at a charge of 0 isn't plain r²SCAN's, whose self-interaction tends to spread a carrier. The trapped electron's energy is taken from its orbital, as calculated in the same structure without that carrier. Not all of that study's levels are settled.", "At a charge of +1, it has 6 O at 1.92 to 2.11 Å, where Ti had 6 O at 1.86 to 2.12 Å. At a charge of 0, with one unpaired electron and 94% of the atoms' spin on one Ti, it has 6 O at 1.91 to 2.14 Å, where Ti had 6 O at 1.86 to 2.12 Å.", "At a charge of 0, DD-RSH-CAM leaves a force of 1.5 eV/Å, net of any in the perfect cell, on an atom, so that state might gain up to some tenths of an eV by relaxing. With self-interaction taken out, the study in r²SCAN traps an electron 0.59 eV from the conduction-band bottom, at a charge of 0. Methods can differ by half an eV or more on such a carrier, even on one structure.", "Where Nb has a partly filled d or f shell, its levels are less sure, since its structures and spins are r²SCAN's, and a hybrid too can misplace such a shell. At a charge of −1 the extra electrons spread widely from each of the search's usual starting structures that settled in PBEsol, whose conduction band lies too low. A DX centre isn't ruled out.", "The remaining notes are on the crystal's structure and ground state.", "Another structure of this formula, one from the Materials Project in space group R-3, lies 26 meV per atom below the crystal."]}, "run_times": {"this_property": ["Our DFT code, r²SCAN DFPT permittivity and Born charges with their ground state (10 atoms, 108 k-points, further k-points of its own for the field's response): 12 s on 4 vCPUs (Intel Xeon 6975P-C).", "Our DFT code, RPA@r²SCAN dielectric matrix at one q-point with its ground state (10 atoms, 9 k-points, 921 empty bands, 150 eV screening cutoff): 12 s on 16 vCPUs (AMD EPYC).", "Our DFT code, DD-RSH-CAM single point (10 atoms, 4×4×4 k-mesh): 11 s on 16 vCPUs (AMD EPYC).", "Our DFT code, DD-RSH-CAM's screened stand-in single point with band energies (10 atoms, 4×4×4 k-mesh, bands at 2 k-points): 13 s on 16 vCPUs (AMD EPYC).", "Our DFT code, r²SCAN single point (10 atoms, 108 k-points): 6 s on 4 vCPUs (Intel Xeon 6975P-C).", "Our DFT code, HSE06 single point with band energies (10 atoms, 4×4×4 k-mesh, bands at 2 k-points): 19 s on 16 vCPUs (AMD EPYC).", "Our DFT code, r²SCAN single point with band energies (10 atoms, 6×6×6 k-mesh, bands at 4 k-points): 11 s on 4 vCPUs (AMD EPYC).", "Our DFT code, r²SCAN DFPT Γ-point phonons, permittivity and Born charges with their ground state (10 atoms, 108 k-points, further k-points of its own for the field's response): 24 s on 4 vCPUs (AMD EPYC 9R45).", "pydefect, finite-size charge corrections, 15 runs: 2 to 3 s each on 4 vCPUs, summing to 35 s.", "Its runs, timed or not, include those on the perfect crystal, and the semilocal search for the defect's structures."]}}